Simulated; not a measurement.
{"series": "Guests put into the same voids of amorphous W₃₆Si₁₄N₅₀, in which only the guest changes", "guest": "Sn", "host": "amorphous W₃₆Si₁₄N₅₀", "what": "One extra Sn atom, put in turn into each cell's roomiest void and the roomiest that lies 4.5 Å or more from that, and the lowest way that was found out of the place in which it comes to rest. That can be the site of a host atom, which it has pushed away. These are single hops, often uphill or with neighbours moving too, and not a path across the film.", "method": "Plane-wave PAW DFT in our DFT code, in neutral cells at the host's own lattice, with a Gaussian smearing of 0.1 eV and no vibrational terms. r²SCAN relaxed the atoms to about 0.025 eV/Å, and ran climbing-image elastic bands to 0.06, at the one k-point (¼, ¼, ¼) and without the program's default test that a top has only one unstable direction. Its energies are single points with a search for lower electronic states, on a shifted 2×2×2 mesh, with a smooth cutoff centred on 510 eV, and are extrapolated to no smearing. PBEsol and RPBE have the same structures, scaled to the host's volume in that functional, with no relaxation or search of their own, so a very low barrier can come out negative. They start from r²SCAN's state, or for a foreign guest from V to Ni afresh, with a moment on it.", "search": "The learned potential PET-MAD-S 1.6 let the guest fall, up to six times, to any lower state that it found within 2 Å or behind a barrier under 0.3 eV. It then pulled it in up to 16 directions until it rested in a well 2 Å or more away, and relaxed up to six of those paths. r²SCAN ran up to four of the lowest. From r²SCAN's start, another learned potential then made bands to up to 32 points around the guest, and r²SCAN ran up to three of the lowest. Where r²SCAN met a lower start, both searches proposed again from there, for up to six rounds in all. r²SCAN's lowest band from the last start that moves the guest 1.8 Å or more is given, with any that ends in a well preferred.", "definitions": "The solution energy is the cell's with the guest, less the host's and that of an atom of the guest's element. Where the host relaxed to a lower state once the guest was taken out, that state is the reference (host_settled_by_eV). The barrier is the path's top over its start, and the top over the element is the sum of those two. Any settling of the glass along the path counts in its top and end. Where the guest's resting place includes the chief moves of a still lower state, which the same cell reached once a guest was taken out in another run, that one is the reference (host_settled_in_another_run_by_eV). An element's reference is its crystal, relaxed in each functional: white (β) Sn. A rate is (kT/h) exp(−barrier/kT), with that prefactor assumed, for a guest that is already at the start. It ignores the hop back, and so is no rate of diffusion. Neighbours lie within 0.45 Å of the sum of the two covalent radii. Charges and volumes are Bader's, and are null where the program warned of unstable basins at or beside the guest, and for Be, whose charges proved erratic. Moments are Hirshfeld's, and in a host that is otherwise no magnet a small one on the cell alone may be an artefact. atoms_near lists those within 3.6 Å of the guest, by their x, y and z from it in Å. band is at the one k-point, and gives each image's distance of the guest from its start in Å, and its energy in eV. Of the other bands, an unfinished one was usually stopped as too high, so its top is no saddle, and one to no well ends under 0.05 eV below its top. band's_warnings are the program's own codes. estimated_change_at_a_relaxed_volume_eV comes from the pressures and the bulk modulus, and isn't included in any value.", "lab_check": "This missed its check. It rests on three loose measurements of Cu's activation energy, with a mark of 25% on average. The last probably includes the energy of solution, and our mean top over the element is 58% under it. We found no value that we could use for amorphous Ta–N, Ta–Si–N, Ti–Si–N, W–N or a carbide. In 32 scored cases in metallic glasses the same barrier was on average 53% off, and too low in all. So these single hops' barriers and rates shouldn't be taken for those of long-range diffusion. No solution energy was checked.", "known_errors": "Sites differ, so in nitrides and carbides a case's mean solution energy has a standard error of about 0.24 eV (34% of its typical size), and its mean barrier one of 0.23 eV (18%). In other hosts those are 0.16 eV (26%) and 0.18 eV (16%). A missed path leaves a barrier too high, and a missed site leaves a solution energy too high and usually its barrier too low. A settling of the glass that no run exposed counts as binding, and leaves a solution energy too low. The later rounds of the search lowered the first round's top by over 0.1 eV in 161 of 791 voids. In 5% of hops the motion across the top is chiefly the host's, so the barrier of the guest's own step may differ. In 15 cases, a search twice as hard from another seed moved 90 solution energies by a mean of 0.24 eV (31% of their mean size): 22 down and 14 up by over 0.1 eV, and at worst by 2.0. It moved 88 barriers by a mean of 0.29 eV (22% of their mean size): 22 down and 24 up by over 0.1 eV, and at worst by 2.5. It moved those 15 cases' mean barriers by a mean of 0.16 eV (12% of their mean size). Going from the one k-point to the mesh moved 1309 barriers of voids and vacancies by a mean of 0.05 eV (5% of their mean size), and a 3×3×3 mesh then moved 16 voids' barriers by a mean of 0.02 eV (1% of their mean size). VASP's r²SCAN, on the same structures, differed from 23 barriers by a mean of 0.005 eV (0.5% of their mean size). The test of a top's order left 13 voids' barriers unchanged, 12 of them in metallic glasses. Three more, in trial cells of nitrides, gave no comparison, as the repeat found a lower start. No larger cell was tried.", "the_host": {"cells": "3 periodic cells with no surface, chosen from four or five for a low energy and no strong Bragg peak, though so small a cell can be partly ordered or demixed. Learned potentials quenched them from the melt (NEP89, under 1 GPa, at about 100 K/ps; PET-MAD-S 1.6 at about 200 K/ps), with springs to keep hot anions from pairing. The learned PET-MAD-S 1.6 annealed each briefly and kept whichever of 410 or more local disturbances, swaps of unlike atoms among them, lowered it, and r²SCAN relaxed it to about zero stress. Such a glass can still settle further, and a deposited film can be more porous, less pure or crystalline.", "atoms_in_a_cell": {"N": 56, "Si": 16, "W": 40}, "in_r²SCAN_without_spin": {"density_g_cm3": 10.64, "one_cell's_rough_bulk_modulus_GPa": 210, "states_at_the_Fermi_level_per_eV_and_atom": 0.23}}, "over_the_voids": {"top_over_the_element_eV": {"count": 6, "mean": {"PBEsol": 2.97, "RPBE": 3.47}, "r²SCAN's_range": [2.19], "r²SCAN's_standard_error": 0.32, "methods'_agreement_beyond_0.05_eV": {"on_each_member's_sign": {"agree": 6, "disagree": 0}, "on_each_pair's_order": {"agree": 12, "disagree": 2, "too_close_to_tell": 1}}}}, "voids": [{"cell": 1, "host_settled_by_eV": {"r²SCAN": 0.25}, "in_r²SCAN": {"start's_distance_from_the_void_Å": 2.2, "at_the_start": {"neighbours": {"N": {"count": 3, "shortest_Å": 2.19, "mean_Å": 2.27}, "W": {"count": 3, "shortest_Å": 3.0, "mean_Å": 3.3}}, "charge_e": 1.22, "volume_Å³": 24.0, "moment_μB": 0.0}, "host_atoms_displaced_over_1_Å_at_the_start": {"N": 2}, "rise_in_the_cell's_pressure_on_insertion_GPa": 0.34, "estimated_change_at_a_relaxed_volume_eV": {"solution_energy": -0.02, "barrier": -0.03}, "at_the_top": {"neighbours": {"N": {"count": 4, "shortest_Å": 2.1, "mean_Å": 2.32}, "W": {"count": 5, "shortest_Å": 2.76, "mean_Å": 3.15}}, "charge_e": 1.25, "volume_Å³": 16.5, "moment_μB": 0.0, "cell's_moment_μB": 0.3, "atoms_near": "N -1.99 0.26 -0.61; N 0.67 0.81 -1.96; N 0.25 -2.41 -0.37; N -0.98 2.26 0.43; W 1.02 -0.59 2.50; N -0.78 0.29 2.69; W 0.91 2.67 -1.10; Si -2.34 -1.01 -1.64; Si -1.51 1.72 2.01; N 2.73 1.42 -0.39; Si -2.19 1.98 -1.05; N 0.26 -2.37 2.10; N -1.07 -1.37 -2.72; W 2.16 -2.38 -0.63; W -1.35 -2.89 0.92; W 0.85 -0.93 -3.15; N 2.78 -0.12 2.08; N 2.59 -1.10 -2.15"}, "moving_most_across_the_top": "W, 3.3 Å from the guest", "at_the_end": {"neighbours": {"N": {"count": 3, "shortest_Å": 2.15, "mean_Å": 2.3}, "W": {"count": 4, "shortest_Å": 2.79, "mean_Å": 2.99}}, "charge_e": 1.14, "volume_Å³": 17.0, "moment_μB": 0.0, "cell's_moment_μB": 0.2}, "jump_Å": 4.27, "neighbours_left_behind": 5, "other_atoms_that_moved_over_1_Å": ["W 1.7", "N 1.2"], "band": [[0.0, 0.0], [0.3, 0.57], [0.3, 0.47], [0.8, 0.91], [1.4, 1.77], [2.4, 2.2], [3.3, 2.56], [3.7, 2.53], [4.2, 3.09], [4.2, 3.39], [4.3, 3.15]], "other_bands'_tops_eV": ["3.58", "2.92 (to no well)", "2.92 (to no well)", "2.92 (to no well)"], "proposed_paths_that_gave_no_band": 1, "moved_with_spin": false, "rise_in_the_cell's_pressure_from_start_to_top_GPa": 0.41}}, {"cell": 1, "top_over_the_element_eV": {"r²SCAN": 3.98, "PBEsol": 3.49, "RPBE": 3.58}, "in_r²SCAN": {"start's_distance_from_the_void_Å": 1.3, "at_the_start": {"neighbours": {"N": {"count": 1, "shortest_Å": 2.47, "mean_Å": 2.47}, "Si": {"count": 1, "shortest_Å": 2.76, "mean_Å": 2.76}, "W": {"count": 5, "shortest_Å": 2.66, "mean_Å": 2.84}}, "charge_e": 0.32, "volume_Å³": 19.9, "moment_μB": 0.0, "atoms_near": "N -1.56 -0.76 -1.76; W 2.44 0.09 -1.05; W 0.26 0.57 2.68; Si -2.09 -1.77 -0.40; W -0.49 -2.38 1.50; N 0.45 2.85 0.24; W -1.31 2.44 0.83; N 2.09 0.58 1.92; W 2.29 -1.53 1.27; N 1.31 1.46 -2.33; N -0.70 -2.90 -0.81; Si -0.43 -2.04 -2.30; N 0.97 -1.20 -2.72; N -0.89 -1.04 2.90; N -1.79 1.34 2.39; N -2.41 2.43 -0.72; N 3.11 1.74 -0.35"}, "host_atoms_displaced_over_1_Å_at_the_start": {"N": 1}, "rise_in_the_cell's_pressure_on_insertion_GPa": 3.72, "estimated_change_at_a_relaxed_volume_eV": {"solution_energy": -0.27, "barrier": -0.22}, "at_the_top": {"neighbours": {"N": {"count": 1, "shortest_Å": 2.35, "mean_Å": 2.35}, "W": {"count": 4, "shortest_Å": 2.78, "mean_Å": 2.99}}, "charge_e": 0.66, "volume_Å³": 21.4, "moment_μB": 0.0, "atoms_near": "N -1.24 -0.26 -1.98; N 1.61 0.57 -1.99; W 0.20 -0.85 2.64; W 0.99 2.30 -1.39; W 1.81 -1.94 -1.12; N 0.27 1.30 2.60; N 2.86 0.71 0.42; N -2.27 -2.07 0.01; Si -2.59 -1.09 -1.36; N 1.06 2.96 0.42; N 1.29 -2.96 0.47; N 0.12 -2.51 -2.08; Si -1.29 1.28 -2.72; N -0.92 2.67 -1.83; W 0.39 -0.92 -3.29; N -0.83 -2.52 2.41"}, "moving_most_across_the_top": "the guest", "at_the_end": {"neighbours": {"N": {"count": 1, "shortest_Å": 2.4, "mean_Å": 2.4}, "W": {"count": 4, "shortest_Å": 2.7, "mean_Å": 3.07}}, "charge_e": 0.65, "volume_Å³": 22.9, "moment_μB": 0.0}, "jump_Å": 1.85, "neighbours_left_behind": 3, "other_atoms_that_moved_over_1_Å": ["W 1.8", "W 1.8", "Si 1.3", "N 1.2"], "band": [[0.0, 0.0], [0.1, 1.18], [0.5, 1.76], [1.6, 1.64], [1.7, 1.13], [1.8, 1.14], [1.7, 1.33], [1.7, 1.49], [2.4, 1.96], [3.1, 1.46], [1.9, 1.18]], "other_bands'_tops_eV": ["3.67", "3.71", "2.76 (to no well)", "3.52 (to no well)", "2.75 (unfinished)"], "moved_with_spin": false, "rise_in_the_cell's_pressure_from_start_to_top_GPa": 1.27}}, {"cell": 2, "top_over_the_element_eV": {"PBEsol": 3.91, "RPBE": 4.37}, "in_r²SCAN": {"start's_distance_from_the_void_Å": 0.8, "at_the_start": {"neighbours": {"N": {"count": 2, "shortest_Å": 2.05, "mean_Å": 2.06}, "W": {"count": 3, "shortest_Å": 2.67, "mean_Å": 2.94}}, "charge_e": 1.04, "volume_Å³": 18.2, "moment_μB": 0.0}, "host_atoms_displaced_over_1_Å_at_the_start": {"N": 1, "W": 1}, "rise_in_the_cell's_pressure_on_insertion_GPa": 1.46, "estimated_change_at_a_relaxed_volume_eV": {"solution_energy": -0.03, "barrier": -0.1}, "at_the_top": {"neighbours": {"N": {"count": 2, "shortest_Å": 2.21, "mean_Å": 2.25}, "W": {"count": 5, "shortest_Å": 2.62, "mean_Å": 3.03}}, "charge_e": 0.87, "volume_Å³": 18.5, "moment_μB": 0.0, "cell's_moment_μB": 0.6}, "moving_most_across_the_top": "the guest", "at_the_end": {"neighbours": {"N": {"count": 2, "shortest_Å": 2.16, "mean_Å": 2.21}, "W": {"count": 6, "shortest_Å": 2.67, "mean_Å": 2.9}}, "charge_e": 0.86, "volume_Å³": 16.7, "moment_μB": 0.0}, "jump_Å": 4.83, "neighbours_left_behind": 5, "other_atoms_that_moved_over_1_Å": ["W 2.2", "W 1.0"], "band": [[0.0, 0.0], [0.1, 0.3], [0.8, 0.92], [1.7, 1.2], [1.9, 1.53], [2.1, 2.42], [2.3, 3.78], [2.9, 4.14], [3.3, 3.28], [4.2, 3.41], [4.8, 2.87]], "band's_warnings": ["neb_end_point"], "other_bands'_tops_eV": ["7.07 (unfinished)"], "proposed_paths_that_gave_no_band": 1, "moved_with_spin": false, "rise_in_the_cell's_pressure_from_start_to_top_GPa": 1.31}}, {"cell": 2, "top_over_the_element_eV": {"r²SCAN": 3.61, "PBEsol": 3.27, "RPBE": 4.2}, "in_r²SCAN": {"start's_distance_from_the_void_Å": 1.4, "at_the_start": {"neighbours": {"N": {"count": 3, "shortest_Å": 2.21, "mean_Å": 2.33}, "Si": {"count": 1, "shortest_Å": 2.64, "mean_Å": 2.64}, "W": {"count": 6, "shortest_Å": 2.67, "mean_Å": 3.12}}, "charge_e": 1.09, "volume_Å³": 16.3, "moment_μB": 0.0, "cell's_moment_μB": 0.3, "atoms_near": "N -1.85 0.32 -1.16; N 0.17 -1.47 -1.85; N 2.22 0.09 -0.91; Si -0.20 2.63 -0.05; W -0.26 -1.11 2.42; N -2.14 -1.01 1.27; N 0.05 1.08 2.74; W 2.32 1.89 -0.05; W 2.14 -1.78 -1.45; W -2.00 -1.45 -2.02; W -1.59 1.92 2.25; W -3.26 0.58 0.58; N -1.94 -2.71 -0.59; Si 2.29 -1.42 2.25; W -2.07 2.41 -1.61; Si -0.56 -3.55 0.10"}, "host_atoms_displaced_over_1_Å_at_the_start": {"N": 1}, "rise_in_the_cell's_pressure_on_insertion_GPa": 2.64, "estimated_change_at_a_relaxed_volume_eV": {"solution_energy": -0.12, "barrier": 0.12}, "at_the_top": {"neighbours": {"N": {"count": 2, "shortest_Å": 2.08, "mean_Å": 2.2}, "Si": {"count": 1, "shortest_Å": 2.53, "mean_Å": 2.53}, "W": {"count": 2, "shortest_Å": 2.72, "mean_Å": 2.85}}, "charge_e": 0.97, "volume_Å³": 19.9, "moment_μB": 0.0, "cell's_moment_μB": 1.1, "atoms_near": "N 1.06 -1.15 -1.37; N 0.89 1.67 1.37; Si -2.35 0.93 -0.07; W 0.69 -0.47 2.59; N -1.28 -0.16 2.54; N 2.84 0.53 -0.12; W 2.49 -1.63 0.12; N -2.05 2.21 1.16; Si -0.46 2.66 1.96; N 0.67 3.23 -0.96; Si 0.91 -2.81 1.92; W -1.61 -2.37 2.08; W 2.92 0.78 1.85; W 0.79 -3.08 -1.67; N 2.05 1.23 -2.68"}, "moving_most_across_the_top": "the guest", "at_the_end": {"neighbours": {"N": {"count": 2, "shortest_Å": 2.1, "mean_Å": 2.19}, "Si": {"count": 1, "shortest_Å": 2.53, "mean_Å": 2.53}, "W": {"count": 4, "shortest_Å": 2.8, "mean_Å": 3.1}}, "charge_e": 1.0, "volume_Å³": 19.0, "moment_μB": 0.0}, "jump_Å": 2.27, "neighbours_left_behind": 7, "other_atoms_that_moved_over_1_Å": ["W 2.8", "W 1.2", "N 1.1"], "band": [[0.0, 0.0], [0.1, 0.37], [1.9, 2.14], [1.1, 0.99], [1.0, 1.17], [1.9, 2.3], [2.4, 1.03], [2.5, 1.53], [2.4, 1.33], [2.4, 0.17], [2.3, 1.08]], "band's_warnings": ["neb_end_point"], "other_bands'_tops_eV": ["2.59"], "moved_with_spin": false, "rise_in_the_cell's_pressure_from_start_to_top_GPa": -2.86}}, {"cell": 3, "top_over_the_element_eV": {"r²SCAN": 2.19, "PBEsol": 1.85, "RPBE": 2.29}, "host_settled_in_another_run_by_eV": {"r²SCAN": 0.83}, "in_r²SCAN": {"start's_distance_from_the_void_Å": 0.3, "at_the_start": {"neighbours": {"N": {"count": 4, "shortest_Å": 2.23, "mean_Å": 2.36}, "W": {"count": 6, "shortest_Å": 3.14, "mean_Å": 3.33}}, "charge_e": 1.33, "volume_Å³": 17.6, "moment_μB": 0.0, "atoms_near": "N -1.71 -0.30 1.40; N -1.30 0.30 -1.80; N -0.62 -2.28 -0.77; N -0.37 2.44 -0.40; N 2.57 -0.54 0.50; Si 2.73 1.18 0.35; N 1.77 2.17 1.37; W -0.06 -2.98 0.98; W -0.20 2.80 1.64; W -3.09 -1.16 0.24; N 2.42 2.01 -1.13; W -1.15 0.79 3.11; W -1.76 -1.80 -2.33; W -0.88 2.27 -2.43"}, "host_atoms_displaced_over_1_Å_at_the_start": {}, "rise_in_the_cell's_pressure_on_insertion_GPa": 0.26, "estimated_change_at_a_relaxed_volume_eV": {"solution_energy": -0.01, "barrier": -0.07}, "at_the_top": {"neighbours": {"N": {"count": 3, "shortest_Å": 2.38, "mean_Å": 2.44}, "W": {"count": 3, "shortest_Å": 3.04, "mean_Å": 3.24}}, "charge_e": 1.2, "volume_Å³": 19.6, "moment_μB": 0.0, "atoms_near": "N 1.35 0.18 1.95; N -1.90 -1.44 0.66; N -0.38 1.73 -1.73; N 1.31 -0.61 -2.13; N -2.65 0.92 -0.26; N 1.25 2.69 0.29; Si 1.54 1.89 1.79; W 2.57 -1.32 0.95; N -1.70 -1.20 -2.45; W 2.95 0.24 -1.47; W -3.02 -1.08 -1.00; W -1.24 -2.28 2.34; W -0.03 -0.79 -3.42; N 1.93 -3.01 0.17"}, "moving_most_across_the_top": "the guest", "at_the_end": {"neighbours": {"N": {"count": 2, "shortest_Å": 2.24, "mean_Å": 2.34}, "W": {"count": 4, "shortest_Å": 2.84, "mean_Å": 3.12}}, "charge_e": 0.89, "volume_Å³": 21.6, "moment_μB": 0.0}, "jump_Å": 1.85, "neighbours_left_behind": 7, "other_atoms_that_moved_over_1_Å": [], "band": [[0.0, 0.0], [0.1, 0.1], [0.9, 0.27], [1.2, 0.9], [1.4, 1.16], [1.3, 1.16], [1.5, 1.21], [2.0, 1.52], [2.0, 1.47], [1.9, 1.39]], "other_bands'_tops_eV": ["1.91", "1.78 (to no well)"], "moved_with_spin": false, "rise_in_the_cell's_pressure_from_start_to_top_GPa": 1.12}}, {"cell": 3, "doubts": ["Some of these results are doubtful; see the notes after them."], "top_over_the_element_eV": {"r²SCAN": 2.69, "PBEsol": 2.52, "RPBE": 2.69}, "in_r²SCAN": {"start's_distance_from_the_void_Å": 2.6, "at_the_start": {"neighbours": {"N": {"count": 3, "shortest_Å": 2.18, "mean_Å": 2.32}, "Si": {"count": 1, "shortest_Å": 2.85, "mean_Å": 2.85}, "W": {"count": 5, "shortest_Å": 2.86, "mean_Å": 3.16}}, "charge_e": 1.1, "volume_Å³": 17.8, "moment_μB": 0.0, "atoms_near": "N 0.39 0.36 -2.12; N 1.23 1.79 0.98; N -1.18 -2.01 -0.49; N -1.20 2.47 -0.45; N -0.52 0.15 2.74; Si 0.99 0.98 2.49; W -1.55 -0.55 -2.34; W -2.76 1.23 -0.27; Si -2.05 0.77 2.21; N 1.53 -2.54 -0.98; W 0.59 3.06 -0.64; Si -0.09 -2.86 -1.51; N 0.72 -2.77 1.70; W -1.36 -2.70 1.45; N 1.90 -0.44 2.75; W -3.11 -1.30 -0.16; Si 2.08 -2.71 0.62; Si 1.63 -0.16 -3.17"}, "host_atoms_displaced_over_1_Å_at_the_start": {"W": 1}, "rise_in_the_cell's_pressure_on_insertion_GPa": 2.86, "estimated_change_at_a_relaxed_volume_eV": {"solution_energy": -0.15, "barrier": 0.01}, "at_the_top": {"neighbours": {"N": {"count": 4, "shortest_Å": 2.06, "mean_Å": 2.24}, "Si": {"count": 1, "shortest_Å": 2.86, "mean_Å": 2.86}, "W": {"count": 4, "shortest_Å": 2.73, "mean_Å": 3.04}}, "charge_e": 1.57, "volume_Å³": 14.6, "moment_μB": 0.0, "atoms_near": "N 1.43 1.04 1.07; N 0.62 -0.03 -2.00; N -0.84 -2.14 -0.25; N -1.10 2.21 -0.09; N -0.35 -0.52 2.62; W -2.59 0.85 -0.13; W -1.38 -0.94 -2.22; Si 1.17 0.33 2.60; Si -1.90 0.20 2.31; W 0.56 3.21 -0.10; Si 0.11 -3.08 -1.35; W -2.93 -1.72 -0.04; N 1.74 -2.98 -0.86"}, "moving_most_across_the_top": "W, 5.4 Å from the guest", "at_the_end": {"neighbours": {"N": {"count": 5, "shortest_Å": 2.02, "mean_Å": 2.14}, "W": {"count": 5, "shortest_Å": 3.08, "mean_Å": 3.15}}, "charge_e": 2.1, "volume_Å³": 12.4, "moment_μB": 0.0}, "jump_Å": 2.25, "neighbours_left_behind": 5, "other_atoms_that_moved_over_1_Å": ["W 2.6", "W 2.2"], "band": [[0.0, 0.0], [0.3, 0.49], [0.6, 0.89], [0.7, 0.26], [0.8, 0.0], [0.8, -0.2], [0.9, -0.2], [1.3, -0.41], [1.2, -0.04], [1.4, 0.06], [2.2, 0.29]], "band's_warnings": ["neb_end_point"], "other_bands'_tops_eV": ["2.58"], "moved_with_spin": false, "rise_in_the_cell's_pressure_from_start_to_top_GPa": -0.12}, "notes_on_the_results": {"doubts": ["The motion across the top is chiefly that of other atoms, so the barrier of the hopping atom's own step may differ.", "Between its ends the band dips 0.4 eV below both, so the barrier isn't that of leaving the lowest state on the way."]}}], "run_times": ["a search for paths on the learned potential PET-MAD-S 1.6 (113 atoms): 10,430 s on 16 vCPUs (AMD EPYC).", "r²SCAN relaxations and elastic bands in our DFT code, for a guest in a void, 18 runs (113 atoms): 25 to 191 s each on one H100.", "searches for saddles and their ends with a learned potential, and not DFT, 9 runs (113 atoms): 15 to 142 s each on one shared H100.", "a search for paths on the learned potential PET-MAD-S 1.6, 5 runs (113 atoms): 1,670 to 3,196 s each on 4 vCPUs (AMD EPYC).", "searches for lower electronic states, and single points in r²SCAN, PBEsol and RPBE, in our DFT code, 9 runs (112 to 113 atoms): 33 to 145 s each on one H100.", "r²SCAN relaxation of an element's crystal in our DFT code (2 atoms): 33 s on 8 vCPUs (AMD EPYC).", "PBEsol relaxation of an element's crystal in our DFT code (2 atoms): 26 s on 8 vCPUs (AMD EPYC).", "RPBE relaxation of an element's crystal in our DFT code (2 atoms): 28 s on 8 vCPUs (AMD EPYC).", "searches for lower electronic states, and single points in r²SCAN, PBEsol and RPBE, in our DFT code, 2 runs (112 atoms): 36 to 47 s each on one H200."]}